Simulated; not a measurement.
{"formula": "BaLaCrO4", "space_group": "I4mm", "property": "relaxed structure and formation energy", "method": {"name": "r²SCAN+U (U = 1 eV on Cr)", "program": "dft", "known_error": "On oxides and halides with a U in our tests, it missed measured formation enthalpies by 0.03 eV per atom and volumes by 1% on average. Its competing phases and elements may have used any of our builds. Put on one zero, their energies agreed within 0.13 meV per atom in nine of ten, but about one magnetic run in fifty ended in another state."}, "notes": ["A learned potential took the relaxation's first steps, and DFT finished it. No distortion of lower symmetry was looked for, except any that an order of spins or orbitals brings, so the crystal may be unstable against one.", "The hull is built from a list of measured and predicted phases of these elements, in the same method. Most of those were relaxed by a learned potential and then loosely by DFT, which in a few left the potential's cell as it was.", "The energies of the metals with a U, and of O₂, F₂ and Cl₂, each have a shift that is fitted to measured formation enthalpies.", "A label such as O1 counts that element's sites, in the structure's order.", "The formation energy is relative to bcc Ba, double hcp La, Cr's fitted energy and O₂'s fitted energy.", "Our list of phases has no other structure of this formula, so none was compared.", "Its gap is called direct or indirect in the zone of the magnetic cell, which is twice as large as the crystal's primitive cell and folds its bands.", "In our tests on oxides, the gap in r²SCAN with a U missed measured ones by 0.5 eV on average, and was about as often too wide as too narrow.", "r²SCAN+U can choose the wrong magnetic order, or give one to a crystal that really has none."], "structure": {"cell": {"a": 3.934, "c": 12.773}, "sites": [["Ba", "2a", 0, 0, 0], ["La", "2a", 0, 0, 0.2829], ["Cr", "2a", 0, 0, 0.645], ["O", "2a", 0, 0, 0.4738], ["O", "2a", 0, 0, 0.8008], ["O", "4b", 0, 0.5, 0.1547]], "relaxed_in": "r²SCAN+U (U = 1 eV on Cr)", "before_relaxation": {"source": "a calculated one from the Alexandria database", "space_group": "I4mm", "cell": {"a": 3.993, "c": 12.855}, "sites": [["Ba", "2a", 0, 0, 0], ["La", "2a", 0, 0, 0.283], ["Cr", "2a", 0, 0, 0.6447], ["O", "2a", 0, 0, 0.4728], ["O", "2a", 0, 0, 0.8021], ["O", "4b", 0, 0.5, 0.1569]]}}, "values": {"formation_energy_eV_per_atom": -3.108, "energy_above_hull_meV_per_atom": 6, "band_gap_eV": 2.58, "gap_is_direct": false, "least_direct_gap_eV": 2.66, "density_g_per_cm3": 6.59, "volume_Å3_per_atom": 14.12, "magnetic_order": "antiferromagnetic", "kind_of_order_is_decided_in_this_method": true, "net_moment_μB_per_formula_unit": 0.0, "dimensions_of_bonding": 3, "is_polar": true, "nearest_neighbours_Å": {"Cr–O": 1.97, "La–O": 2.44, "Ba–O": 2.54}, "neighbours": {"Ba": "9 O (1 at 2.54, 4 at 2.79 and 4 at 2.80 Å)", "La": "9 O (1 at 2.44, 4 at 2.56 and 4 at 2.79 Å)", "Cr": "6 O (4 at 1.97, 1 at 1.99 and 1 at 2.19 Å) [CrO₆ octahedron, uneven bonds, angles 86 to 94°]", "O1": "1 Cr at 2.19 Å, 1 La at 2.44 Å and 4 Ba at 2.80 Å", "O2": "1 Cr at 1.99 Å, 1 Ba at 2.54 Å and 4 La at 2.79 Å", "O3": "2 Cr at 1.97 Å (173° apart), 2 La at 2.56 Å and 2 Ba at 2.79 Å"}, "shortest_distances_of_other_pairs_Å": {"La–Cr": 3.29, "Ba–Cr": 3.34, "Ba–La": 3.61, "Ba–Ba": 3.93, "La–La": 3.93, "Cr–Cr": 3.93}, "lowest_mixture_of_other_formulas": [{"formula": "BaLa2Cr2O7", "space_group": "I4/mmm", "share_of_atoms": 0.857, "formation_energy_eV_per_atom": -3.161, "structure_is_by_analogy": true}, {"formula": "BaO", "space_group": "Fm-3m", "share_of_atoms": 0.143, "formation_energy_eV_per_atom": -2.833, "structure_is_from": "the Materials Project"}], "energy_above_that_mixture_meV_per_atom": 6}, "notes_on_the_results": {"notes": ["Through its 9 O, Ba shares faces with 4 Ba, 1 La and 4 Cr, edges with 4 La, and corners with 4 Ba, 4 La and 1 Cr. Through its 9 O, La shares faces with 1 Ba, 4 La and 4 Cr, edges with 4 Ba, and corners with 4 Ba, 4 La and 1 Cr. Through its 6 O, Cr shares faces with 4 Ba and 4 La, and corners with 1 Ba, 1 La and 4 Cr (Cr–O–Cr 173°).", "The relaxed crystal is itself among the listed phases, one built by analogy with a form of SrLaCrO₄.", "Occupations of the d shells' natural orbitals, out of 1 for each spin, with U = 1 eV on Cr: Cr, majority 0.98 × 3, 0.32, 0.30 and minority 0.24 × 2, 0.12, 0.10 × 2."]}, "run_times": {"relaxation_and_ground_state": ["The learned potential PET-OMat, first guess at the structure, which DFT may not use (7 atoms): 10 s on 4 vCPUs (AMD EPYC).", "r²SCAN+U single point, 8 runs: from 7 s (7 atoms, 100 k-points, light settings) to 17 s (14 atoms, 64 k-points, spin-polarised, light settings) on 4 vCPUs (AMD EPYC), summing to 93 s.", "r²SCAN+U single point (14 atoms, 200 k-points, spin-polarised): 11 s on 16 vCPUs (AMD EPYC).", "r²SCAN+U relaxation (7 atoms, 100 k-points, spin-polarised, 6 steps): 20 s on 4 vCPUs (AMD EPYC).", "r²SCAN+U relaxation (14 atoms, 48 k-points, spin-polarised, 5 steps): 16 s on 16 vCPUs (AMD EPYC).", "r²SCAN+U single point with band energies, 2 runs (14 atoms, 200 k-points, spin-polarised): 18 s (bands at 9 k-points) and 25 s (bands at 59 k-points) on 16 vCPUs (AMD EPYC).", "Together these used 27 vCPU-minutes."]}}